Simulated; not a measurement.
{"material": "amorphous Lu₁O₁.₂₉N₀.₁₄ on 4H-SiC", "family": "amorphous insulators on GaN and silicon carbide", "design": {"channel": "4H-SiC", "host": "Lu", "guest": null, "share": 0.5, "nitrogen": 0.1}, "what": "one periodic stack of partly crystallised Lu₁O₁.₂₉N₀.₁₄ and 4H-SiC(0001), with two interfaces", "formula": "Lu39C120H24N7O60Si120", "method": "Quenched from the melt with the learned potential PET-MAD, and partly relaxed in r²SCAN with the channel's inner planes held. The barriers use this stack's line-up, HSE06 edges for the channel, and dielectric-dependent PBE0 edges for the vibrating glass. The channel is two mirrored halves, whose backs are capped with hydrogen and face each other across a gap.", "check_against_measurements": {"summary": "Barriers for holes were compared with 18 photoemission values from three groups, mostly of simple oxides on GaN. A change of insulator within one group's values was 0.63 eV off, against 1.03 eV for predicting no change, but among the metal oxides alone it was hardly better than predicting no change. Barriers for electrons failed the same check (1.6 eV off, no better than no change), and oxynitrides, the interface's own dipole and the other properties are unchecked.", "properties": {"barrier for holes": {"bar": "missed, with an error in a change of 0.63 eV, where 0.5 was allowed and predicting no change gives 1.03", "least_change_taken_as_resolved": "0.65 eV"}}, "failed": {"barrier for electrons": "an error in a change of 1.63 eV, against a bar of 0.50 and 1.60 for predicting no change"}}, "known_limit": "Against 12 measured cases on GaN and SiC, ten of this method's conduction edges were within about 0.8 eV, as often high as low. MgO's was about 3 eV too low, and that of an oxide of Al and Ti 1.5 eV too high. So a change in the barrier for electrons between insulators was no better than predicting none.", "caveats": ["By our own rule, a cell is partly crystallised if its cations' strongest Bragg peak is over half a perfect crystal's. Glassy ones have 0.15 to 0.4 of it, and some lie between.", "The hybrid's gaps of these glasses can miss those of real films by about 2 eV either way. Silica's is 9.9 eV against a measured 8.9 (Afanas'ev and Stesmans, 2000), and MgO's barriers on GaN are 2.3 eV for holes and 0.1 for electrons, against a measured 1.2 and 2.8 (Supardan and colleagues, 2019)."], "quench_ps": 14.1, "partly_crystallised": true, "strongest_bragg_peak_of_the_cations": 0.531, "barriers_ev": {"electrons": -0.693, "holes": 1.73}, "r2scan_gap_at_one_k_point_ev": 1.763, "largest_force_left_ev_angstrom": 0.084, "structure_from_learned_potential": {"lattice_angstrom": [[9.228, 5.328, 0.0], [-9.228, 5.328, 0.0], [0.0, 0.0, 44.567]], "sites_fractional": [["Si", 0.0021, 0.5041, 0.6151], ["Si", 0.1683, 0.8335, 0.6147], ["Si", 0.0036, 0.0008, 0.6157], ["Si", 0.1692, 0.3335, 0.6141], ["Si", 0.3309, 0.6678, 0.6131], ["Si", 0.3384, 0.1692, 0.6149], ["Si", 0.4975, 0.5016, 0.6167], ["Si", 0.6705, 0.8337, 0.6143], ["Si", 0.5097, 0.002, 0.6167], ["Si", 0.6695, 0.3337, 0.6154], ["Si", 0.827, 0.6604, 0.6143], ["Si", 0.8366, 0.1689, 0.6149], ["C", 0.1655, 0.6686, 0.5999], ["C", 0.3372, 0.0003, 0.602], ["C", 0.1692, 0.1657, 0.601], ["C", 0.3324, 0.5006, 0.6003], ["C", 0.5028, 0.8334, 0.6007], ["C", 0.5028, 0.3358, 0.6014], ["C", 0.6651, 0.6658, 0.6004], ["C", 0.8377, 0.0023, 0.6014], ["C", 0.6713, 0.1689, 0.6008], ["C", 0.8344, 0.4988, 0.6006], ["C", 0.9995, 0.8322, 0.6018], ["C", 0.002, 0.3357, 0.6012], ["Si", 0.1661, 0.667, 0.5579], ["Si", 0.3343, 0.0, 0.559], ["Si", 0.167, 0.1662, 0.5585], ["Si", 0.3335, 0.5001, 0.5583], ["Si", 0.5006, 0.8335, 0.5585], ["Si", 0.5006, 0.3339, 0.5589], ["Si", 0.6658, 0.6661, 0.5584], ["Si", 0.8341, 0.0004, 0.5586], ["Si", 0.6674, 0.1671, 0.5586], ["Si", 0.8333, 0.4994, 0.5584], ["Si", 0.9998, 0.8333, 0.5588], ["Si", 0.0, 0.3339, 0.5586], ["C", 0.1667, 0.5, 0.5444], ["C", 0.3333, 0.8333, 0.5444], ["C", 0.1667, 1.0, 0.5444], ["C", 0.3333, 0.3333, 0.5444], ["C", 0.5, 0.6667, 0.5444], ["C", 0.5, 0.1667, 0.5444], ["C", 0.6667, 0.5, 0.5444], ["C", 0.8333, 0.8333, 0.5444], ["C", 0.6667, 1.0, 0.5444], ["C", 0.8333, 0.3333, 0.5444], ["C", 0.0, 0.6667, 0.5444], ["C", 0.0, 0.1667, 0.5444], ["Si", 0.1667, 0.5, 0.5019], ["Si", 0.3333, 0.8333, 0.5019], ["Si", 0.1667, 1.0, 0.5019], ["Si", 0.3333, 0.3333, 0.5019], ["Si", 0.5, 0.6667, 0.5019], ["Si", 0.5, 0.1667, 0.5019], ["Si", 0.6667, 0.5, 0.5019], ["Si", 0.8333, 0.8333, 0.5019], ["Si", 0.6667, 1.0, 0.5019], ["Si", 0.8333, 0.3333, 0.5019], ["Si", 0.0, 0.6667, 0.5019], ["Si", 0.0, 0.1667, 0.5019], ["C", 0.1667, 0.6667, 0.4878], ["C", 0.3333, 0.0, 0.4878], ["C", 0.1667, 0.1667, 0.4878], ["C", 0.3333, 0.5, 0.4878], ["C", 0.5, 0.8333, 0.4878], ["C", 0.5, 0.3333, 0.4878], ["C", 0.6667, 0.6667, 0.4878], ["C", 0.8333, 0.0, 0.4878], ["C", 0.6667, 0.1667, 0.4878], ["C", 0.8333, 0.5, 0.4878], ["C", 0.0, 0.8333, 0.4878], ["C", 0.0, 0.3333, 0.4878], ["Si", 0.1667, 0.6667, 0.4454], ["Si", 0.3333, 0.0, 0.4454], ["Si", 0.1667, 0.1667, 0.4454], ["Si", 0.3333, 0.5, 0.4454], ["Si", 0.5, 0.8333, 0.4454], ["Si", 0.5, 0.3333, 0.4454], ["Si", 0.6667, 0.6667, 0.4454], ["Si", 0.8333, 0.0, 0.4454], ["Si", 0.6667, 0.1667, 0.4454], ["Si", 0.8333, 0.5, 0.4454], ["Si", 0.0, 0.8333, 0.4454], ["Si", 0.0, 0.3333, 0.4454], ["C", 1.0, 0.5, 0.4314], ["C", 0.1667, 0.8333, 0.4314], ["C", 0.0, 0.0, 0.4314], ["C", 0.1667, 0.3333, 0.4314], ["C", 0.3333, 0.6667, 0.4314], ["C", 0.3333, 0.1667, 0.4314], ["C", 0.5, 0.5, 0.4314], ["C", 0.6667, 0.8333, 0.4314], ["C", 0.5, 1.0, 0.4314], ["C", 0.6667, 0.3333, 0.4314], ["C", 0.8333, 0.6667, 0.4314], ["C", 0.8333, 0.1667, 0.4314], ["Si", 1.0, 0.5, 0.3889], ["Si", 0.1667, 0.8333, 0.3889], ["Si", 0.0, 0.0, 0.3889], ["Si", 0.1667, 0.3333, 0.3889], ["Si", 0.3333, 0.6667, 0.3889], ["Si", 0.3333, 0.1667, 0.3889], ["Si", 0.5, 0.5, 0.3889], ["Si", 0.6667, 0.8333, 0.3889], ["Si", 0.5, 1.0, 0.3889], ["Si", 0.6667, 0.3333, 0.3889], ["Si", 0.8333, 0.6667, 0.3889], ["Si", 0.8333, 0.1667, 0.3889], ["C", 0.1667, 0.6667, 0.3748], ["C", 0.3333, 0.0, 0.3748], ["C", 0.1667, 0.1667, 0.3748], ["C", 0.3333, 0.5, 0.3748], ["C", 0.5, 0.8333, 0.3748], ["C", 0.5, 0.3333, 0.3748], ["C", 0.6667, 0.6667, 0.3748], ["C", 0.8333, 0.0, 0.3748], ["C", 0.6667, 0.1667, 0.3748], ["C", 0.8333, 0.5, 0.3748], ["C", 0.0, 0.8333, 0.3748], ["C", 0.0, 0.3333, 0.3748], ["H", 0.1667, 0.6667, 0.3508], ["H", 0.3333, 0.0, 0.3508], ["H", 0.1667, 0.1667, 0.3508], ["H", 0.3333, 0.5, 0.3508], ["H", 0.5, 0.8333, 0.3508], ["H", 0.5, 0.3333, 0.3508], ["H", 0.6667, 0.6667, 0.3508], ["H", 0.8333, 0.0, 0.3508], ["H", 0.6667, 0.1667, 0.3508], ["H", 0.8333, 0.5, 0.3508], ["H", 0.0, 0.8333, 0.3508], ["H", 0.0, 0.3333, 0.3508], ["Si", 0.9969, 0.5047, 0.999], ["Si", 0.1618, 0.8358, 0.9991], ["Si", 0.0029, 0.0063, 0.9979], ["Si", 0.1646, 0.3374, 0.9984], ["Si", 0.3274, 0.6715, 0.9961], ["Si", 0.3396, 0.1706, 0.0001], ["Si", 0.4973, 0.5033, 0.0034], ["Si", 0.6631, 0.8325, 0.0003], ["Si", 0.5001, 0.0007, 0.9993], ["Si", 0.6681, 0.3337, 0.0014], ["Si", 0.8267, 0.6652, 0.0002], ["Si", 0.8323, 0.1695, 0.9998], ["C", 0.1634, 0.6697, 0.013], ["C", 0.3312, 0.0003, 0.0137], ["C", 0.1689, 0.1712, 0.0126], ["C", 0.3278, 0.5035, 0.0134], ["C", 0.4966, 0.8321, 0.0136], ["C", 0.5018, 0.3361, 0.0151], ["C", 0.6656, 0.6693, 0.0155], ["C", 0.8338, 0.0023, 0.0128], ["C", 0.6668, 0.1672, 0.0147], ["C", 0.8325, 0.5023, 0.0146], ["C", 0.9958, 0.8361, 0.0128], ["C", 0.9989, 0.3371, 0.013], ["Si", 0.1666, 0.6674, 0.0558], ["Si", 0.3327, 0.9996, 0.0561], ["Si", 0.167, 0.1675, 0.0558], ["Si", 0.3315, 0.5009, 0.0561], ["Si", 0.4988, 0.8325, 0.0559], ["Si", 0.5002, 0.3332, 0.0571], ["Si", 0.6669, 0.6675, 0.0572], ["Si", 0.8335, 0.0004, 0.056], ["Si", 0.6668, 0.1664, 0.0566], ["Si", 0.8336, 0.5005, 0.0567], ["Si", 0.9994, 0.8342, 0.0559], ["Si", 0.0, 0.3343, 0.056], ["C", 0.1667, 0.5, 0.0705], ["C", 0.3333, 0.8333, 0.0705], ["C", 0.1667, 1.0, 0.0705], ["C", 0.3333, 0.3333, 0.0705], ["C", 0.5, 0.6667, 0.0705], ["C", 0.5, 0.1667, 0.0705], ["C", 0.6667, 0.5, 0.0705], ["C", 0.8333, 0.8333, 0.0705], ["C", 0.6667, 1.0, 0.0705], ["C", 0.8333, 0.3333, 0.0705], ["C", 0.0, 0.6667, 0.0705], ["C", 0.0, 0.1667, 0.0705], ["Si", 0.1667, 0.5, 0.113], ["Si", 0.3333, 0.8333, 0.113], ["Si", 0.1667, 1.0, 0.113], ["Si", 0.3333, 0.3333, 0.113], ["Si", 0.5, 0.6667, 0.113], ["Si", 0.5, 0.1667, 0.113], ["Si", 0.6667, 0.5, 0.113], ["Si", 0.8333, 0.8333, 0.113], ["Si", 0.6667, 1.0, 0.113], ["Si", 0.8333, 0.3333, 0.113], ["Si", 0.0, 0.6667, 0.113], ["Si", 0.0, 0.1667, 0.113], ["C", 0.1667, 0.6667, 0.1271], ["C", 0.3333, 0.0, 0.1271], ["C", 0.1667, 0.1667, 0.1271], ["C", 0.3333, 0.5, 0.1271], ["C", 0.5, 0.8333, 0.1271], ["C", 0.5, 0.3333, 0.1271], ["C", 0.6667, 0.6667, 0.1271], ["C", 0.8333, 0.0, 0.1271], ["C", 0.6667, 0.1667, 0.1271], ["C", 0.8333, 0.5, 0.1271], ["C", 0.0, 0.8333, 0.1271], ["C", 0.0, 0.3333, 0.1271], ["Si", 0.1667, 0.6667, 0.1695], ["Si", 0.3333, 0.0, 0.1695], ["Si", 0.1667, 0.1667, 0.1695], ["Si", 0.3333, 0.5, 0.1695], ["Si", 0.5, 0.8333, 0.1695], ["Si", 0.5, 0.3333, 0.1695], ["Si", 0.6667, 0.6667, 0.1695], ["Si", 0.8333, 0.0, 0.1695], ["Si", 0.6667, 0.1667, 0.1695], ["Si", 0.8333, 0.5, 0.1695], ["Si", 0.0, 0.8333, 0.1695], ["Si", 0.0, 0.3333, 0.1695], ["C", 1.0, 0.5, 0.1835], ["C", 0.1667, 0.8333, 0.1835], ["C", 0.0, 0.0, 0.1835], ["C", 0.1667, 0.3333, 0.1835], ["C", 0.3333, 0.6667, 0.1835], ["C", 0.3333, 0.1667, 0.1835], ["C", 0.5, 0.5, 0.1835], ["C", 0.6667, 0.8333, 0.1835], ["C", 0.5, 1.0, 0.1835], ["C", 0.6667, 0.3333, 0.1835], ["C", 0.8333, 0.6667, 0.1835], ["C", 0.8333, 0.1667, 0.1835], ["Si", 1.0, 0.5, 0.226], ["Si", 0.1667, 0.8333, 0.226], ["Si", 0.0, 0.0, 0.226], ["Si", 0.1667, 0.3333, 0.226], ["Si", 0.3333, 0.6667, 0.226], ["Si", 0.3333, 0.1667, 0.226], ["Si", 0.5, 0.5, 0.226], ["Si", 0.6667, 0.8333, 0.226], ["Si", 0.5, 1.0, 0.226], ["Si", 0.6667, 0.3333, 0.226], ["Si", 0.8333, 0.6667, 0.226], ["Si", 0.8333, 0.1667, 0.226], ["C", 0.1667, 0.6667, 0.2401], ["C", 0.3333, 0.0, 0.2401], ["C", 0.1667, 0.1667, 0.2401], ["C", 0.3333, 0.5, 0.2401], ["C", 0.5, 0.8333, 0.2401], ["C", 0.5, 0.3333, 0.2401], ["C", 0.6667, 0.6667, 0.2401], ["C", 0.8333, 0.0, 0.2401], ["C", 0.6667, 0.1667, 0.2401], ["C", 0.8333, 0.5, 0.2401], ["C", 0.0, 0.8333, 0.2401], ["C", 0.0, 0.3333, 0.2401], ["H", 0.1667, 0.6667, 0.2641], ["H", 0.3333, 0.0, 0.2641], ["H", 0.1667, 0.1667, 0.2641], ["H", 0.3333, 0.5, 0.2641], ["H", 0.5, 0.8333, 0.2641], ["H", 0.5, 0.3333, 0.2641], ["H", 0.6667, 0.6667, 0.2641], ["H", 0.8333, 0.0, 0.2641], ["H", 0.6667, 0.1667, 0.2641], ["H", 0.8333, 0.5, 0.2641], ["H", 0.0, 0.8333, 0.2641], ["H", 0.0, 0.3333, 0.2641], ["O", 0.76, 0.6141, 0.9049], ["O", 0.0027, 0.0613, 0.7673], ["O", 0.3639, 0.3261, 0.7185], ["N", 0.5029, 0.0038, 0.9619], ["O", 0.5136, 0.1858, 0.7053], ["O", 0.9253, 0.9215, 0.8973], ["O", 0.6749, 0.3325, 0.9646], ["O", 0.1996, 0.0209, 0.7102], ["Lu", 0.1434, 0.612, 0.8696], ["Lu", 0.521, 0.8843, 0.8645], ["O", 0.149, 0.3728, 0.7706], ["Lu", 0.525, 0.4465, 0.811], ["Lu", 0.8342, 0.9688, 0.8034], ["N", 0.1126, 0.6478, 0.8223], ["O", 0.341, 0.1718, 0.6522], ["Lu", 0.6842, 0.6893, 0.7465], ["Lu", 0.8817, 0.1976, 0.8612], ["O", 0.0162, 0.1778, 0.7057], ["Lu", 0.1025, 0.9583, 0.8715], ["O", 0.8317, 0.1605, 0.7946], ["O", 0.0138, 0.0243, 0.9602], ["Lu", 0.1857, 0.6758, 0.6876], ["O", 0.8802, 0.3445, 0.7161], ["O", 0.1497, 0.7953, 0.8943], ["Lu", 0.6836, 0.1779, 0.6838], ["Lu", 0.9375, 0.2112, 0.7493], ["O", 0.0064, 0.997, 0.6536], ["Lu", 0.8595, 0.5114, 0.7376], ["O", 0.8374, 0.16, 0.9073], ["Lu", 0.8294, 0.9913, 0.6846], ["Lu", 0.4786, 0.6519, 0.9365], ["O", 0.1544, 0.3343, 0.9605], ["Lu", 0.3568, 0.001, 0.6783], ["O", 0.496, 0.0403, 0.7691], ["O", 0.3475, 0.7253, 0.7757], ["Lu", 0.2315, 0.2112, 0.9349], ["O", 0.3597, 0.1838, 0.9634], ["Lu", 0.1888, 0.1773, 0.7976], ["Lu", 0.6508, 0.1611, 0.9337], ["O", 0.3584, 0.6641, 0.8535], ["Lu", 0.524, 0.8814, 0.7437], ["O", 0.3173, 0.673, 0.6494], ["O", 0.516, 0.6875, 0.7207], ["Lu", 0.7533, 0.4531, 0.873], ["O", 0.5005, 0.5514, 0.7741], ["Lu", 0.8248, 0.9778, 0.9342], ["Lu", 0.6566, 0.1975, 0.8029], ["Lu", 0.9029, 0.604, 0.8071], ["O", 0.697, 0.526, 0.718], ["O", 0.9886, 0.5083, 0.9616], ["Lu", 0.6142, 0.4557, 0.9373], ["N", 0.531, 0.0107, 0.654], ["O", 0.888, 0.7068, 0.7682], ["O", 0.6864, 0.8616, 0.7702], ["O", 0.2114, 0.9863, 0.7757], ["O", 0.8111, 0.647, 0.9635], ["O", 0.7708, 0.6311, 0.8384], ["Lu", 0.5606, 0.4001, 0.6835], ["O", 0.1635, 0.3203, 0.6506], ["O", 0.6647, 0.8225, 0.9632], ["O", 0.1649, 0.8303, 0.6528], ["O", 0.7679, 0.4123, 0.7824], ["Lu", 0.9719, 0.6726, 0.9315], ["Lu", 0.7451, 0.7633, 0.8744], ["O", 0.95, 0.501, 0.9004], ["Lu", 0.3131, 0.3724, 0.8715], ["O", 0.1023, 0.3758, 0.8794], ["O", 0.0133, 0.5143, 0.652], ["O", 0.7135, 0.0403, 0.7164], ["Lu", 0.9656, 0.7908, 0.6775], ["Lu", 0.0245, 0.3555, 0.6794], ["Lu", 0.0386, 0.9025, 0.7443], ["O", 0.4246, 0.2504, 0.7892], ["O", 0.8129, 0.6445, 0.6504], ["Lu", 0.3075, 0.8793, 0.7984], ["O", 0.6068, 0.8027, 0.9013], ["Lu", 0.3328, 0.4878, 0.74], ["O", 0.8378, 0.1738, 0.9622], ["Lu", 0.4702, 0.1643, 0.871], ["O", 0.3015, 0.3848, 0.8229], ["O", 0.1459, 0.8319, 0.9618], ["O", 0.5003, 0.5115, 0.9673], ["Lu", 0.2062, 0.1995, 0.6848], ["O", 0.8483, 0.1736, 0.6527], ["O", 0.3653, 0.8461, 0.7079], ["O", 0.4, 0.4385, 0.915], ["Lu", 0.008, 0.3663, 0.9301], ["O", 0.5201, 0.3837, 0.8568], ["N", 0.7336, 0.2668, 0.8487], ["Lu", 0.2525, 0.5526, 0.8061], ["O", 0.2127, 0.5074, 0.7035], ["O", 0.6111, 0.3028, 0.9058], ["Lu", 0.3932, 0.1485, 0.7459], ["O", 0.0436, 0.0301, 0.8305], ["O", 0.4844, 0.0015, 0.8987], ["Lu", 0.3285, 0.868, 0.9351], ["O", 0.4459, 0.0046, 0.8343], ["O", 0.6749, 0.3352, 0.6524], ["O", 0.7365, 0.9502, 0.8476], ["N", 0.487, 0.5068, 0.6544], ["O", 0.0268, 0.6971, 0.7134], ["N", 0.318, 0.6786, 0.9571], ["Lu", 0.4887, 0.6871, 0.6744], ["O", 0.6811, 0.8375, 0.6515], ["O", 0.8604, 0.8461, 0.7117], ["N", 0.2622, 0.1544, 0.8874]]}, "structure_after_r2scan": {"lattice_angstrom": [[9.228, 5.328, 0.0], [-9.228, 5.328, 0.0], [0.0, 0.0, 44.567]], "sites_fractional": [["Si", 0.0024, 0.503, 0.6153], ["Si", 0.168, 0.8316, 0.6147], ["Si", 0.0035, 0.9989, 0.6158], ["Si", 0.1692, 0.332, 0.6144], ["Si", 0.3305, 0.6662, 0.6132], ["Si", 0.3386, 0.1684, 0.615], ["Si", 0.4979, 0.5008, 0.6166], ["Si", 0.6708, 0.8325, 0.6142], ["Si", 0.5099, 0.0002, 0.617], ["Si", 0.6701, 0.3326, 0.6154], ["Si", 0.8264, 0.6585, 0.6142], ["Si", 0.8366, 0.1672, 0.615], ["C", 0.1658, 0.6673, 0.6], ["C", 0.3369, 0.9993, 0.6023], ["C", 0.1692, 0.1646, 0.6012], ["C", 0.3322, 0.4993, 0.6005], ["C", 0.5026, 0.8318, 0.6009], ["C", 0.5032, 0.3348, 0.6016], ["C", 0.6655, 0.665, 0.6003], ["C", 0.8378, 0.0011, 0.6015], ["C", 0.6711, 0.1675, 0.601], ["C", 0.8347, 0.4977, 0.6007], ["C", 0.9992, 0.8305, 0.602], ["C", 0.0022, 0.3345, 0.6015], ["Si", 0.1661, 0.6667, 0.558], ["Si", 0.3343, 0.9998, 0.559], ["Si", 0.167, 0.166, 0.5586], ["Si", 0.3333, 0.4998, 0.5584], ["Si", 0.5006, 0.8331, 0.5586], ["Si", 0.5007, 0.3339, 0.5589], ["Si", 0.6657, 0.6658, 0.5584], ["Si", 0.8342, 0.0003, 0.5586], ["Si", 0.6674, 0.1669, 0.5587], ["Si", 0.8334, 0.4991, 0.5584], ["Si", 0.9997, 0.8329, 0.5588], ["Si", 0.0001, 0.3338, 0.5587], ["C", 0.1667, 0.5, 0.5444], ["C", 0.3333, 0.8333, 0.5444], ["C", 0.1667, 1.0, 0.5444], ["C", 0.3333, 0.3333, 0.5444], ["C", 0.5, 0.6667, 0.5444], ["C", 0.5, 0.1667, 0.5444], ["C", 0.6667, 0.5, 0.5444], ["C", 0.8333, 0.8333, 0.5444], ["C", 0.6667, 1.0, 0.5444], ["C", 0.8333, 0.3333, 0.5444], ["C", 0.0, 0.6667, 0.5444], ["C", 0.0, 0.1667, 0.5444], ["Si", 0.1667, 0.5, 0.5019], ["Si", 0.3333, 0.8333, 0.5019], ["Si", 0.1667, 1.0, 0.5019], ["Si", 0.3333, 0.3333, 0.5019], ["Si", 0.5, 0.6667, 0.5019], ["Si", 0.5, 0.1667, 0.5019], ["Si", 0.6667, 0.5, 0.5019], ["Si", 0.8333, 0.8333, 0.5019], ["Si", 0.6667, 1.0, 0.5019], ["Si", 0.8333, 0.3333, 0.5019], ["Si", 0.0, 0.6667, 0.5019], ["Si", 0.0, 0.1667, 0.5019], ["C", 0.1667, 0.6667, 0.4878], ["C", 0.3333, 0.0, 0.4878], ["C", 0.1667, 0.1667, 0.4878], ["C", 0.3333, 0.5, 0.4878], ["C", 0.5, 0.8333, 0.4878], ["C", 0.5, 0.3333, 0.4878], ["C", 0.6667, 0.6667, 0.4878], ["C", 0.8333, 0.0, 0.4878], ["C", 0.6667, 0.1667, 0.4878], ["C", 0.8333, 0.5, 0.4878], ["C", 0.0, 0.8333, 0.4878], ["C", 0.0, 0.3333, 0.4878], ["Si", 0.1667, 0.6667, 0.4454], ["Si", 0.3333, 0.0, 0.4454], ["Si", 0.1667, 0.1667, 0.4454], ["Si", 0.3333, 0.5, 0.4454], ["Si", 0.5, 0.8333, 0.4454], ["Si", 0.5, 0.3333, 0.4454], ["Si", 0.6667, 0.6667, 0.4454], ["Si", 0.8333, 0.0, 0.4454], ["Si", 0.6667, 0.1667, 0.4454], ["Si", 0.8333, 0.5, 0.4454], ["Si", 0.0, 0.8333, 0.4454], ["Si", 0.0, 0.3333, 0.4454], ["C", 1.0, 0.5, 0.4314], ["C", 0.1667, 0.8333, 0.4314], ["C", 0.0, 0.0, 0.4314], ["C", 0.1667, 0.3333, 0.4314], ["C", 0.3333, 0.6667, 0.4314], ["C", 0.3333, 0.1667, 0.4314], ["C", 0.5, 0.5, 0.4314], ["C", 0.6667, 0.8333, 0.4314], ["C", 0.5, 1.0, 0.4314], ["C", 0.6667, 0.3333, 0.4314], ["C", 0.8333, 0.6667, 0.4314], ["C", 0.8333, 0.1667, 0.4314], ["Si", 1.0, 0.5, 0.3889], ["Si", 0.1667, 0.8333, 0.3889], ["Si", 0.0, 0.0, 0.3889], ["Si", 0.1667, 0.3333, 0.3889], ["Si", 0.3333, 0.6667, 0.3889], ["Si", 0.3333, 0.1667, 0.3889], ["Si", 0.5, 0.5, 0.3889], ["Si", 0.6667, 0.8333, 0.3889], ["Si", 0.5, 1.0, 0.3889], ["Si", 0.6667, 0.3333, 0.3889], ["Si", 0.8333, 0.6667, 0.3889], ["Si", 0.8333, 0.1667, 0.3889], ["C", 0.1667, 0.6667, 0.3748], ["C", 0.3333, 0.0, 0.3748], ["C", 0.1667, 0.1667, 0.3748], ["C", 0.3333, 0.5, 0.3748], ["C", 0.5, 0.8333, 0.3748], ["C", 0.5, 0.3333, 0.3748], ["C", 0.6667, 0.6667, 0.3748], ["C", 0.8333, 0.0, 0.3748], ["C", 0.6667, 0.1667, 0.3748], ["C", 0.8333, 0.5, 0.3748], ["C", 0.0, 0.8333, 0.3748], ["C", 0.0, 0.3333, 0.3748], ["H", 0.1667, 0.6667, 0.3508], ["H", 0.3333, 0.0, 0.3508], ["H", 0.1667, 0.1667, 0.3508], ["H", 0.3333, 0.5, 0.3508], ["H", 0.5, 0.8333, 0.3508], ["H", 0.5, 0.3333, 0.3508], ["H", 0.6667, 0.6667, 0.3508], ["H", 0.8333, 0.0, 0.3508], ["H", 0.6667, 0.1667, 0.3508], ["H", 0.8333, 0.5, 0.3508], ["H", 0.0, 0.8333, 0.3508], ["H", 0.0, 0.3333, 0.3508], ["Si", 0.9966, 0.5022, 0.9992], ["Si", 0.1604, 0.8333, 0.9991], ["Si", 0.0017, 0.0035, 0.9983], ["Si", 0.1643, 0.3349, 0.9986], ["Si", 0.3274, 0.6688, 0.9966], ["Si", 0.3389, 0.1695, 0.0004], ["Si", 0.4976, 0.5017, 0.0037], ["Si", 0.6625, 0.8306, 0.0007], ["Si", 0.4978, 0.9984, 0.9995], ["Si", 0.6678, 0.3316, 0.0016], ["Si", 0.8258, 0.6626, 0.0002], ["Si", 0.8314, 0.1669, 0.9999], ["C", 0.163, 0.6679, 0.0131], ["C", 0.3296, 0.9988, 0.0137], ["C", 0.168, 0.1691, 0.0127], ["C", 0.3278, 0.5012, 0.0135], ["C", 0.4964, 0.8309, 0.0137], ["C", 0.5018, 0.3347, 0.0151], ["C", 0.6654, 0.6678, 0.0156], ["C", 0.8331, 0.0003, 0.0129], ["C", 0.6659, 0.165, 0.0147], ["C", 0.8322, 0.5002, 0.0146], ["C", 0.9949, 0.8336, 0.0128], ["C", 0.9984, 0.3349, 0.0129], ["Si", 0.1665, 0.667, 0.0558], ["Si", 0.3324, 0.9993, 0.0561], ["Si", 0.1669, 0.1671, 0.0559], ["Si", 0.3314, 0.5005, 0.0561], ["Si", 0.4987, 0.8322, 0.056], ["Si", 0.5004, 0.3331, 0.0571], ["Si", 0.6669, 0.6673, 0.0572], ["Si", 0.8333, 0.9999, 0.056], ["Si", 0.6666, 0.166, 0.0566], ["Si", 0.8335, 0.5001, 0.0567], ["Si", 0.9991, 0.8335, 0.0559], ["Si", 0.9999, 0.334, 0.056], ["C", 0.1667, 0.5, 0.0705], ["C", 0.3333, 0.8333, 0.0705], ["C", 0.1667, 1.0, 0.0705], ["C", 0.3333, 0.3333, 0.0705], ["C", 0.5, 0.6667, 0.0705], ["C", 0.5, 0.1667, 0.0705], ["C", 0.6667, 0.5, 0.0705], ["C", 0.8333, 0.8333, 0.0705], ["C", 0.6667, 1.0, 0.0705], ["C", 0.8333, 0.3333, 0.0705], ["C", 0.0, 0.6667, 0.0705], ["C", 0.0, 0.1667, 0.0705], ["Si", 0.1667, 0.5, 0.113], ["Si", 0.3333, 0.8333, 0.113], ["Si", 0.1667, 1.0, 0.113], ["Si", 0.3333, 0.3333, 0.113], ["Si", 0.5, 0.6667, 0.113], ["Si", 0.5, 0.1667, 0.113], ["Si", 0.6667, 0.5, 0.113], ["Si", 0.8333, 0.8333, 0.113], ["Si", 0.6667, 1.0, 0.113], ["Si", 0.8333, 0.3333, 0.113], ["Si", 0.0, 0.6667, 0.113], ["Si", 0.0, 0.1667, 0.113], ["C", 0.1667, 0.6667, 0.1271], ["C", 0.3333, 0.0, 0.1271], ["C", 0.1667, 0.1667, 0.1271], ["C", 0.3333, 0.5, 0.1271], ["C", 0.5, 0.8333, 0.1271], ["C", 0.5, 0.3333, 0.1271], ["C", 0.6667, 0.6667, 0.1271], ["C", 0.8333, 0.0, 0.1271], ["C", 0.6667, 0.1667, 0.1271], ["C", 0.8333, 0.5, 0.1271], ["C", 0.0, 0.8333, 0.1271], ["C", 0.0, 0.3333, 0.1271], ["Si", 0.1667, 0.6667, 0.1695], ["Si", 0.3333, 0.0, 0.1695], ["Si", 0.1667, 0.1667, 0.1695], ["Si", 0.3333, 0.5, 0.1695], ["Si", 0.5, 0.8333, 0.1695], ["Si", 0.5, 0.3333, 0.1695], ["Si", 0.6667, 0.6667, 0.1695], ["Si", 0.8333, 0.0, 0.1695], ["Si", 0.6667, 0.1667, 0.1695], ["Si", 0.8333, 0.5, 0.1695], ["Si", 0.0, 0.8333, 0.1695], ["Si", 0.0, 0.3333, 0.1695], ["C", 1.0, 0.5, 0.1835], ["C", 0.1667, 0.8333, 0.1835], ["C", 0.0, 0.0, 0.1835], ["C", 0.1667, 0.3333, 0.1835], ["C", 0.3333, 0.6667, 0.1835], ["C", 0.3333, 0.1667, 0.1835], ["C", 0.5, 0.5, 0.1835], ["C", 0.6667, 0.8333, 0.1835], ["C", 0.5, 1.0, 0.1835], ["C", 0.6667, 0.3333, 0.1835], ["C", 0.8333, 0.6667, 0.1835], ["C", 0.8333, 0.1667, 0.1835], ["Si", 1.0, 0.5, 0.226], ["Si", 0.1667, 0.8333, 0.226], ["Si", 0.0, 0.0, 0.226], ["Si", 0.1667, 0.3333, 0.226], ["Si", 0.3333, 0.6667, 0.226], ["Si", 0.3333, 0.1667, 0.226], ["Si", 0.5, 0.5, 0.226], ["Si", 0.6667, 0.8333, 0.226], ["Si", 0.5, 1.0, 0.226], ["Si", 0.6667, 0.3333, 0.226], ["Si", 0.8333, 0.6667, 0.226], ["Si", 0.8333, 0.1667, 0.226], ["C", 0.1667, 0.6667, 0.2401], ["C", 0.3333, 0.0, 0.2401], ["C", 0.1667, 0.1667, 0.2401], ["C", 0.3333, 0.5, 0.2401], ["C", 0.5, 0.8333, 0.2401], ["C", 0.5, 0.3333, 0.2401], ["C", 0.6667, 0.6667, 0.2401], ["C", 0.8333, 0.0, 0.2401], ["C", 0.6667, 0.1667, 0.2401], ["C", 0.8333, 0.5, 0.2401], ["C", 0.0, 0.8333, 0.2401], ["C", 0.0, 0.3333, 0.2401], ["H", 0.1667, 0.6667, 0.2641], ["H", 0.3333, 0.0, 0.2641], ["H", 0.1667, 0.1667, 0.2641], ["H", 0.3333, 0.5, 0.2641], ["H", 0.5, 0.8333, 0.2641], ["H", 0.5, 0.3333, 0.2641], ["H", 0.6667, 0.6667, 0.2641], ["H", 0.8333, 0.0, 0.2641], ["H", 0.6667, 0.1667, 0.2641], ["H", 0.8333, 0.5, 0.2641], ["H", 0.0, 0.8333, 0.2641], ["H", 0.0, 0.3333, 0.2641], ["O", 0.7554, 0.6017, 0.9052], ["O", 0.0015, 0.053, 0.7671], ["O", 0.3617, 0.3187, 0.7186], ["N", 0.4964, 0.9983, 0.9621], ["O", 0.5135, 0.1807, 0.7054], ["O", 0.9259, 0.9079, 0.898], ["O", 0.6736, 0.3263, 0.9647], ["O", 0.2003, 0.0151, 0.7107], ["Lu", 0.1395, 0.6005, 0.8697], ["Lu", 0.5195, 0.8716, 0.8645], ["O", 0.1479, 0.3626, 0.7712], ["Lu", 0.5261, 0.4371, 0.8108], ["Lu", 0.8341, 0.9612, 0.803], ["N", 0.1128, 0.6392, 0.8224], ["O", 0.3431, 0.1715, 0.6525], ["Lu", 0.6824, 0.6804, 0.7462], ["Lu", 0.878, 0.1854, 0.8615], ["O", 0.0151, 0.1732, 0.7058], ["Lu", 0.1002, 0.9466, 0.8712], ["O", 0.8282, 0.1512, 0.7942], ["O", 0.0117, 0.0197, 0.9606], ["Lu", 0.1863, 0.6729, 0.6879], ["O", 0.878, 0.3371, 0.7168], ["O", 0.1451, 0.7834, 0.8943], ["Lu", 0.683, 0.173, 0.6839], ["Lu", 0.9356, 0.2036, 0.7489], ["O", 0.0072, 0.9937, 0.654], ["Lu", 0.8575, 0.5041, 0.7375], ["O", 0.8344, 0.1476, 0.9073], ["Lu", 0.8294, 0.9863, 0.6845], ["Lu", 0.4775, 0.6455, 0.937], ["O", 0.1536, 0.3295, 0.9607], ["Lu", 0.3562, 0.997, 0.6776], ["O", 0.4934, 0.0299, 0.7693], ["O", 0.347, 0.716, 0.7759], ["Lu", 0.224, 0.1994, 0.9353], ["O", 0.3595, 0.185, 0.9636], ["Lu", 0.1887, 0.1713, 0.7968], ["Lu", 0.6481, 0.1519, 0.9341], ["O", 0.3561, 0.6508, 0.8551], ["Lu", 0.5232, 0.874, 0.7433], ["O", 0.317, 0.6701, 0.6498], ["O", 0.514, 0.6793, 0.7205], ["Lu", 0.7476, 0.4397, 0.8733], ["O", 0.4986, 0.542, 0.7742], ["Lu", 0.8228, 0.9673, 0.9342], ["Lu", 0.6531, 0.1873, 0.8028], ["Lu", 0.9006, 0.5936, 0.8073], ["O", 0.6931, 0.5148, 0.7182], ["O", 0.9885, 0.5036, 0.9617], ["Lu", 0.6061, 0.4433, 0.9375], ["N", 0.5307, 0.0065, 0.6544], ["O", 0.8864, 0.6982, 0.7687], ["O", 0.683, 0.8503, 0.7708], ["O", 0.2093, 0.9783, 0.776], ["O", 0.8094, 0.643, 0.9635], ["O", 0.7676, 0.6174, 0.8387], ["Lu", 0.5575, 0.3941, 0.6827], ["O", 0.163, 0.3173, 0.651], ["O", 0.6623, 0.8196, 0.9636], ["O", 0.1645, 0.8271, 0.6529], ["O", 0.763, 0.4026, 0.7829], ["Lu", 0.9681, 0.6638, 0.9318], ["Lu", 0.7444, 0.752, 0.8748], ["O", 0.9456, 0.4898, 0.9006], ["Lu", 0.31, 0.3601, 0.8718], ["O", 0.0983, 0.3643, 0.8794], ["O", 0.0135, 0.5133, 0.6525], ["O", 0.7132, 0.0337, 0.7169], ["Lu", 0.9651, 0.7852, 0.6771], ["Lu", 0.0226, 0.3521, 0.6792], ["Lu", 0.0373, 0.8924, 0.744], ["O", 0.4254, 0.2399, 0.7895], ["O", 0.811, 0.6414, 0.6505], ["Lu", 0.3053, 0.8699, 0.7981], ["O", 0.6084, 0.7947, 0.9016], ["Lu", 0.3305, 0.4796, 0.7397], ["O", 0.8352, 0.1682, 0.9622], ["Lu", 0.4665, 0.15, 0.8711], ["O", 0.3023, 0.3769, 0.8229], ["O", 0.1444, 0.8276, 0.9617], ["O", 0.5007, 0.5094, 0.9676], ["Lu", 0.2027, 0.1922, 0.6847], ["O", 0.8477, 0.1697, 0.6529], ["O", 0.3643, 0.8437, 0.7086], ["O", 0.3958, 0.429, 0.9154], ["Lu", 0.0034, 0.3566, 0.9309], ["O", 0.5161, 0.3708, 0.8569], ["N", 0.7266, 0.2518, 0.8491], ["Lu", 0.2517, 0.5432, 0.8062], ["O", 0.2071, 0.5027, 0.7047], ["O", 0.6046, 0.2897, 0.9061], ["Lu", 0.3911, 0.1394, 0.7454], ["O", 0.0451, 0.0276, 0.8304], ["O", 0.4835, 0.9886, 0.8987], ["Lu", 0.3253, 0.8588, 0.9353], ["O", 0.4409, 0.9899, 0.8347], ["O", 0.6753, 0.3316, 0.6526], ["O", 0.7362, 0.9384, 0.8476], ["N", 0.4883, 0.5068, 0.6545], ["O", 0.0247, 0.6916, 0.714], ["N", 0.3192, 0.6747, 0.9576], ["Lu", 0.4903, 0.6859, 0.6739], ["O", 0.6822, 0.8356, 0.6515], ["O", 0.8583, 0.8394, 0.7119], ["N", 0.2593, 0.1417, 0.8878]]}, "definitions": "The barrier for holes is the channel's valence edge less the insulator's, and that for electrons is the insulator's conduction edge less the channel's. By our own rule, the glass's valence edge passes over one filled level for every 20 anions, which in oxides usually puts it 0.2 to 0.7 eV under the highest, and with nitrogen can put it further. Its conduction edge passes over up to as many empty levels that are spread over fewer than ten atoms.", "run_times": ["r²SCAN and HSE06 on the channel's crystal (8 atoms): 8 s on 16 vCPUs (Intel Xeon).", "melt, quench and vibrations of the glass with PET-MAD, 6 runs (102 atoms): 1,807 to 3,813 s each on 4 vCPUs (AMD EPYC).", "r²SCAN relaxation of the glass in the DFT code, 6 runs (102 atoms): 217 to 695 s each on 16 vCPUs (AMD EPYC).", "levels of the glass in the DFT code, once with HSE06 and twice with dielectric-dependent PBE0, 6 runs (102 atoms): 584 to 1,230 s each on 16 vCPUs (AMD EPYC, Intel Xeon).", "melt and quench of the insulator on the channel with PET-MAD, 10 runs (274 atoms): 590 to 1,756 s each on 16 vCPUs (AMD EPYC, Intel Xeon).", "r²SCAN relaxation of the stack in the DFT code, 10 runs (370 atoms): 278 to 887 s each on 16 vCPUs (AMD EPYC, Intel Xeon)."]}